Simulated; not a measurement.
{"formula": "MoFeGe", "space_group": "F-43m", "property": "dielectric response", "method": {"name": "r²SCAN perturbation theory, at 0 K", "program": "dft", "known_error": "In our tests against measurements, in r²SCAN, electronic permittivities were typically 5% off (81 crystals)."}, "notes": ["The remaining notes are on the crystal's structure and ground state.", "r²SCAN puts the magnetic metals Cr, Fe and Co too low in energy beside many of their compounds, so one that has been made can seem unstable, most of all where that element is among its competing phases.", "In an intermetallic compound, boride, carbide or silicide of a transition metal, the gap in r²SCAN can be too wide as well as too narrow."], "caution": "Some of these results are doubtful; see the notes after them.", "values": {"static_permittivity": null, "electronic_permittivity": null, "ionic_permittivity": null, "refractive_index": null, "principal_refractive_indices": null, "birefringence": null, "reflectance_below_the_gap": null, "electronic_polarisability_Å3_per_formula_unit": null, "static_permittivity_tensor": null, "electronic_permittivity_tensor": null, "born_charges_e": null, "infrared_active_frequencies_cm-1": null, "permittivity_that_each_adds": null, "other_optical_frequencies_cm-1": null, "highest_polar_longitudinal_frequency_cm-1": null}, "structure": {"cell": {"a": 5.581}, "sites": [["Mo", "4a", 0, 0, 0], ["Fe", "4c", 0.25, 0.25, 0.25], ["Ge", "4b", 0.5, 0.5, 0.5]], "relaxed_in": "r²SCAN", "starting_structure": "a calculated one from the Alexandria database"}, "ground_state": {"method": "r²SCAN", "program": "dft", "energy_above_hull_meV_per_atom": 70, "magnetic_order": "none"}, "notes_on_the_results": {"notes": ["The k-mesh may be coarse for the vibrations. It wasn't refined further, since a small error in their forces would change the static permittivity by under 4%.", "The numbers that follow are only as calculated, and are too unsure to count as results. In r²SCAN the gap is only 0.05 eV, under our limit of 0.1 eV, below which the response to a field may not be converged.", "Electronic permittivity ε∞, with the ions held: 32.20. Well below the gap and above the vibrations, the mean gives a refractive index of 5.674. The least direct gap is only 0.85 eV in r²SCAN, whose gaps are usually too narrow, so the electronic permittivity and the figures that grow with it may be too large. In our tests r²SCAN's ε∞ was 7% above measurement in GaAs, but 29% in Cu₂O, whose band edge has d states.", "Born charges in e, as means over directions: Mo +7.22, Fe −8.81, Ge +1.59.", "Static permittivity, with the ions free and the cell held: 60.4. Of the 28.2 that the ions add to the mean permittivity, 21.6 comes from the vibration at 297 cm⁻¹ (kinetic energy 74% Fe and 19% Ge) and 6.60 from that at 221 cm⁻¹ (49% Mo and 49% Ge). The polar vibrations' mean frequency, weighted by what each adds and taken over inverse squares, is 273 cm⁻¹.", "Optical vibrations at Γ, without the longitudinal shift, in cm⁻¹: 221* (×3), 297* (×3). Those marked * are infrared-active. The lowest optical vibration's kinetic energy is 49% Mo and 49% Ge, and the highest one's 74% Fe and 19% Ge. With the field that a long polar wave brings, the highest frequency in any direction is 392 cm⁻¹, and that vibration's kinetic energy is 74% Fe and 20% Mo."]}, "run_times": {"this_property": ["r²SCAN DFPT Γ-point phonons, permittivity and Born charges with their ground state (3 atoms, 8×8×8 k-mesh, 11×11×11 k-mesh for the density and further k-points of its own for the field's response): 20 s on 4 vCPUs (AMD EPYC)."]}}